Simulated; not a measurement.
{"series": "Short-range repulsion between Rb and another atom", "what_changes": "the other atom's element", "about": "These values are gathered from the members' own records, and the series may have further members that aren't given here. A pair of members is compared in the methods that have both. The methods disagree on it if two put it in opposite orders, each by more than any stated margin, and it's otherwise too close to tell if one is within that margin. Signs are counted likewise. A percentage is null where the mean size is within the margin. Agreement between methods doesn't show that they're right.", "quantities": [{"quantity": "the closest approach at 10 eV, in Å", "methods_and_checks": [{"for": ["H", "He", "Be", "B", "C", "N", "O", "F", "Ne", "Na", "Mg", "Al", "Si", "P", "S", "Cl", "Ar", "K", "Ca", "Sc", "Ti", "V", "Cr", "Mn", "Fe", "Co", "Ni", "Cu", "Ga", "Ge", "As", "Se", "Br", "Kr", "Rb", "Sr", "Y", "Zr", "Nb", "Mo", "Ru", "Rh", "Pd", "Ag", "Cd", "In", "Sn", "Sb", "Te", "I", "Xe", "Cs", "Ba", "La", "Lu", "Hf", "Ta", "W", "Re", "Os", "Ir", "Pt", "Au", "Hg", "Tl", "Pb", "Bi"], "about": "All-electron calculations in PySCF, spin-unrestricted, with scalar relativity (spin-free X2C), Gaussian nuclei, density fitting and no spin–orbit coupling. The basis is Dyall's uncontracted all-electron triple-zeta one, to which we added even-tempered diffuse functions, and d and f functions in its gaps. It has no counterpoise correction. Of the functionals, r²SCAN is the main one, and only ωB97M-V has a term for dispersion. At each distance r²SCAN searched the spins and the numbers of filled σ, π, δ and φ orbitals, in the like double-zeta basis, with real orbitals and the symmetry C2v. It moved one electron at a time, tried the neighbouring distances' configurations and orbitals, and tried opposite spins on the two atoms. The other methods ranked up to twelve of its configurations within 2 eV of its lowest, in that basis. Its own lowest few and each of theirs were then run in the triple-zeta basis, where each method gives its lowest. They all start from r²SCAN's orbitals, so they can miss a state that it puts higher or lacks, as where Hartree–Fock would part the two spins further, or slide into another of the same symmetry. No solution's stability was tested, so one may be a saddle point, and too high. For each free atom, up to eight within 2 eV were run in every method. A d-block atom was also run from every high-spin filling of its s and d orbitals, and of their hybrids. Under about 100 eV, Hartree–Fock then made a like search of its own for the pair, and gives the lower of its two results. MP2 and CCSD(T) weren't run on that search's states. The turning point of a head-on collision with that energy in the centre-of-mass frame, by interpolating each method's energies. MP2 and CCSD(T) freeze the inner shells of heavy pairs. Hartree–Fock has no correlation, so it's also tallied apart. Pairs of noble gases missed our check against 26 curves of 14 pairs, which were fitted to the scattering of fast beams between 1954 and 1974, and mostly come from one review (Leonas, Sov. Phys. Usp. 15, 266 (1973)). At the middles of those curves, from 0.4 to 78 eV, r²SCAN's closest approach is off by a mean 5.4% (the mark was 5%, the signed mean is +3.7% and the worst 13%), CCSD(T)'s by 5.4% and the ZBL formula's by 9.7%. In its changes between pairs, of a mean 0.61 Å, r²SCAN is off by 21% (the mark was a third), with the right sign in 219 of the 222 over 0.1 Å. Other pairs are unchecked."}, {"for": ["Tc"], "about": "All-electron calculations in PySCF, spin-unrestricted, with scalar relativity (spin-free X2C), Gaussian nuclei, density fitting and no spin–orbit coupling. The basis is Dyall's uncontracted all-electron triple-zeta one, to which we added even-tempered diffuse functions, and d and f functions in its gaps. It has no counterpoise correction. Of the functionals, r²SCAN is the main one, and only ωB97M-V has a term for dispersion. At each distance r²SCAN searched the spins and the numbers of filled σ, π, δ and φ orbitals, in the like double-zeta basis, with real orbitals and the symmetry C2v. It moved one electron at a time, tried the neighbouring distances' configurations and orbitals, and tried opposite spins on the two atoms. The other methods ranked up to twelve of its configurations within 2 eV of its lowest, in that basis. Its own lowest few and each of theirs were then run in the triple-zeta basis, where each method gives its lowest. They all start from r²SCAN's orbitals, so they can miss a state that it puts higher or lacks, as where Hartree–Fock would part the two spins further, or slide into another of the same symmetry. No solution's stability was tested, so one may be a saddle point, and too high. For each free atom, up to eight within 2 eV were run in every method. A d-block atom was also run from every high-spin filling of its s and d orbitals, and of their hybrids. Under about 100 eV, Hartree–Fock then made a like search of its own for the pair, and gives the lower of its two results. MP2 and CCSD(T) weren't run on that search's states. Since r²SCAN doesn't keep Tc's d⁵s², every method, with MP2 and CCSD(T), was also run under about 15 eV from the free atoms' Hartree–Fock orbitals, with Tc in that state and any spins opposed, and gives its lowest result. The turning point of a head-on collision with that energy in the centre-of-mass frame, by interpolating each method's energies. MP2 and CCSD(T) freeze the inner shells of heavy pairs. Hartree–Fock has no correlation, so it's also tallied apart. Pairs of noble gases missed our check against 26 curves of 14 pairs, which were fitted to the scattering of fast beams between 1954 and 1974, and mostly come from one review (Leonas, Sov. Phys. Usp. 15, 266 (1973)). At the middles of those curves, from 0.4 to 78 eV, r²SCAN's closest approach is off by a mean 5.4% (the mark was 5%, the signed mean is +3.7% and the worst 13%), CCSD(T)'s by 5.4% and the ZBL formula's by 9.7%. In its changes between pairs, of a mean 0.61 Å, r²SCAN is off by 21% (the mark was a third), with the right sign in 219 of the 222 over 0.1 Å. Other pairs are unchecked."}], "members": [{"member": "H", "r²SCAN": 1.048, "LDA": 1.032, "PBE0": 1.05, "ωB97M-V": 1.05, "Hartree–Fock": 1.09, "MP2": 1.057, "CCSD(T)": 1.052}, {"member": "He", "r²SCAN": 1.29, "LDA": 1.269, "PBE0": 1.286, "ωB97M-V": 1.29, "Hartree–Fock": 1.308, "MP2": 1.292, "CCSD(T)": 1.293}, {"member": "Be", "r²SCAN": 1.411, "LDA": 1.4, "PBE0": 1.42, "ωB97M-V": 1.436, "Hartree–Fock": 1.446, "MP2": 1.436, "CCSD(T)": 1.441}, {"member": "B", "r²SCAN": 1.363, "LDA": 1.341, "PBE0": 1.366, "ωB97M-V": 1.374, "Hartree–Fock": 1.421, "MP2": 1.378, "CCSD(T)": 1.385}, {"member": "C", "r²SCAN": 1.324, "LDA": 1.296, "PBE0": 1.323, "ωB97M-V": 1.33, "Hartree–Fock": 1.4, "MP2": 1.334, "CCSD(T)": 1.341}, {"member": "N", "r²SCAN": 1.29, "LDA": 1.258, "PBE0": 1.286, "ωB97M-V": 1.29, "Hartree–Fock": 1.39, "MP2": 1.294, "CCSD(T)": 1.302}, {"member": "O", "r²SCAN": 1.273, "LDA": 1.245, "PBE0": 1.273, "ωB97M-V": 1.277, "Hartree–Fock": 1.344, "MP2": 1.277, "CCSD(T)": 1.284}, {"member": "F", "r²SCAN": 1.324, "LDA": 1.296, "PBE0": 1.323, "ωB97M-V": 1.324, "Hartree–Fock": 1.375, "MP2": 1.324, "CCSD(T)": 1.33}, {"member": "Ne", "r²SCAN": 1.541, "LDA": 1.517, "PBE0": 1.539, "ωB97M-V": 1.542, "Hartree–Fock": 1.562, "MP2": 1.545, "CCSD(T)": 1.546}, {"member": "Na", "r²SCAN": 1.606, "LDA": 1.576, "PBE0": 1.602, "ωB97M-V": 1.598, "Hartree–Fock": 1.642, "MP2": 1.602, "CCSD(T)": 1.6}, {"member": "Mg", "r²SCAN": 1.696, "LDA": 1.677, "PBE0": 1.7, "ωB97M-V": 1.711, "Hartree–Fock": 1.739, "MP2": 1.708, "CCSD(T)": 1.708}, {"member": "Al", "r²SCAN": 1.664, "LDA": 1.647, "PBE0": 1.669, "ωB97M-V": 1.677, "Hartree–Fock": 1.716, "MP2": 1.681, "CCSD(T)": 1.682}, {"member": "Si", "r²SCAN": 1.637, "LDA": 1.613, "PBE0": 1.639, "ωB97M-V": 1.642, "Hartree–Fock": 1.705, "MP2": 1.65, "CCSD(T)": 1.656}, {"member": "P", "r²SCAN": 1.605, "LDA": 1.574, "PBE0": 1.604, "ωB97M-V": 1.603, "Hartree–Fock": 1.688, "MP2": 1.62, "CCSD(T)": 1.624}, {"member": "S", "r²SCAN": 1.611, "LDA": 1.583, "PBE0": 1.613, "ωB97M-V": 1.619, "Hartree–Fock": 1.685, "MP2": 1.629, "CCSD(T)": 1.634}, {"member": "Cl", "r²SCAN": 1.663, "LDA": 1.636, "PBE0": 1.663, "ωB97M-V": 1.669, "Hartree–Fock": 1.727, "MP2": 1.67, "CCSD(T)": 1.679}, {"member": "Ar", "r²SCAN": 1.82, "LDA": 1.788, "PBE0": 1.817, "ωB97M-V": 1.826, "Hartree–Fock": 1.862, "MP2": 1.825, "CCSD(T)": 1.83}, {"member": "K", "r²SCAN": 1.816, "LDA": 1.776, "PBE0": 1.812, "ωB97M-V": 1.813, "Hartree–Fock": 1.879, "MP2": 1.818, "CCSD(T)": 1.822}, {"member": "Ca", "r²SCAN": 1.808, "LDA": 1.771, "PBE0": 1.817, "ωB97M-V": 1.831, "Hartree–Fock": 1.9, "MP2": 1.851, "CCSD(T)": 1.854}, {"member": "Sc", "r²SCAN": 1.723, "LDA": 1.682, "PBE0": 1.726, "ωB97M-V": 1.741, "Hartree–Fock": 1.826, "MP2": 1.746, "CCSD(T)": 1.755}, {"member": "Ti", "r²SCAN": 1.664, "LDA": 1.62, "PBE0": 1.665, "ωB97M-V": 1.679, "Hartree–Fock": 1.774, "MP2": 1.675, "CCSD(T)": 1.689}, {"member": "V", "r²SCAN": 1.626, "LDA": 1.582, "PBE0": 1.629, "ωB97M-V": 1.631, "Hartree–Fock": 1.736, "MP2": 1.623, "CCSD(T)": 1.638}, {"member": "Cr", "r²SCAN": 1.635, "LDA": 1.591, "PBE0": 1.638, "ωB97M-V": 1.635, "Hartree–Fock": 1.718, "MP2": 1.638, "CCSD(T)": 1.637}, {"member": "Mn", "r²SCAN": 1.616, "LDA": 1.551, "PBE0": 1.628, "ωB97M-V": 1.635, "Hartree–Fock": 1.797, "MP2": 1.616, "CCSD(T)": 1.651}, {"member": "Fe", "r²SCAN": 1.54, "LDA": 1.488, "PBE0": 1.558, "ωB97M-V": 1.563, "Hartree–Fock": 1.717, "MP2": 1.525, "CCSD(T)": 1.574}, {"member": "Co", "r²SCAN": 1.497, "LDA": 1.444, "PBE0": 1.513, "ωB97M-V": 1.521, "Hartree–Fock": 1.681, "MP2": 1.426, "CCSD(T)": 1.515}, {"member": "Ni", "r²SCAN": 1.474, "LDA": 1.441, "PBE0": 1.483, "ωB97M-V": 1.49, "Hartree–Fock": 1.656, "MP2": 1.444, "CCSD(T)": 1.484}, {"member": "Cu", "r²SCAN": 1.53, "LDA": 1.507, "PBE0": 1.541, "ωB97M-V": 1.542, "Hartree–Fock": 1.609, "MP2": 1.529, "CCSD(T)": 1.538}, {"member": "Ga", "r²SCAN": 1.694, "LDA": 1.674, "PBE0": 1.704, "ωB97M-V": 1.71, "Hartree–Fock": 1.756, "MP2": 1.71, "CCSD(T)": 1.717}, {"member": "Ge", "r²SCAN": 1.7, "LDA": 1.674, "PBE0": 1.706, "ωB97M-V": 1.71, "Hartree–Fock": 1.773, "MP2": 1.713, "CCSD(T)": 1.72}, {"member": "As", "r²SCAN": 1.696, "LDA": 1.663, "PBE0": 1.697, "ωB97M-V": 1.699, "Hartree–Fock": 1.781, "MP2": 1.706, "CCSD(T)": 1.712}, {"member": "Se", "r²SCAN": 1.717, "LDA": 1.687, "PBE0": 1.719, "ωB97M-V": 1.727, "Hartree–Fock": 1.791, "MP2": 1.726, "CCSD(T)": 1.735}, {"member": "Br", "r²SCAN": 1.774, "LDA": 1.746, "PBE0": 1.774, "ωB97M-V": 1.782, "Hartree–Fock": 1.837, "MP2": 1.778, "CCSD(T)": 1.788}, {"member": "Kr", "r²SCAN": 1.927, "LDA": 1.893, "PBE0": 1.923, "ωB97M-V": 1.933, "Hartree–Fock": 1.972, "MP2": 1.936, "CCSD(T)": 1.941}, {"member": "Rb", "r²SCAN": 1.924, "LDA": 1.884, "PBE0": 1.918, "ωB97M-V": 1.919, "Hartree–Fock": 1.987, "MP2": 1.928, "CCSD(T)": 1.932}, {"member": "Sr", "r²SCAN": 1.934, "LDA": 1.9, "PBE0": 1.938, "ωB97M-V": 1.954, "Hartree–Fock": 2.007, "MP2": 1.959, "CCSD(T)": 1.966}, {"member": "Y", "r²SCAN": 1.858, "LDA": 1.82, "PBE0": 1.856, "ωB97M-V": 1.871, "Hartree–Fock": 1.942, "MP2": 1.872, "CCSD(T)": 1.885}, {"member": "Zr", "r²SCAN": 1.793, "LDA": 1.751, "PBE0": 1.787, "ωB97M-V": 1.801, "Hartree–Fock": 1.873, "MP2": 1.796, "CCSD(T)": 1.811}, {"member": "Nb", "r²SCAN": 1.75, "LDA": 1.709, "PBE0": 1.746, "ωB97M-V": 1.748, "Hartree–Fock": 1.834, "MP2": 1.74, "CCSD(T)": 1.751}, {"member": "Mo", "r²SCAN": 1.758, "LDA": 1.701, "PBE0": 1.749, "ωB97M-V": 1.744, "Hartree–Fock": 1.848, "MP2": 1.743, "CCSD(T)": 1.756}, {"member": "Tc", "r²SCAN": 1.689, "LDA": 1.643, "PBE0": 1.683, "ωB97M-V": 1.687, "Hartree–Fock": 1.819, "MP2": 1.682, "CCSD(T)": 1.702}, {"member": "Ru", "r²SCAN": 1.636, "LDA": 1.597, "PBE0": 1.636, "ωB97M-V": 1.635, "Hartree–Fock": 1.746, "MP2": 1.616, "CCSD(T)": 1.641}, {"member": "Rh", "r²SCAN": 1.594, "LDA": 1.558, "PBE0": 1.595, "ωB97M-V": 1.596, "Hartree–Fock": 1.696, "MP2": 1.57, "CCSD(T)": 1.598}, {"member": "Pd", "r²SCAN": 1.616, "LDA": 1.596, "PBE0": 1.624, "ωB97M-V": 1.635, "Hartree–Fock": 1.672, "MP2": 1.614, "CCSD(T)": 1.626}, {"member": "Ag", "r²SCAN": 1.701, "LDA": 1.671, "PBE0": 1.707, "ωB97M-V": 1.71, "Hartree–Fock": 1.77, "MP2": 1.695, "CCSD(T)": 1.706}, {"member": "Cd", "r²SCAN": 1.835, "LDA": 1.81, "PBE0": 1.843, "ωB97M-V": 1.844, "Hartree–Fock": 1.891, "MP2": 1.846, "CCSD(T)": 1.853}, {"member": "In", "r²SCAN": 1.842, "LDA": 1.819, "PBE0": 1.849, "ωB97M-V": 1.852, "Hartree–Fock": 1.896, "MP2": 1.853, "CCSD(T)": 1.861}, {"member": "Sn", "r²SCAN": 1.855, "LDA": 1.825, "PBE0": 1.857, "ωB97M-V": 1.858, "Hartree–Fock": 1.921, "MP2": 1.864, "CCSD(T)": 1.87}, {"member": "Sb", "r²SCAN": 1.858, "LDA": 1.82, "PBE0": 1.856, "ωB97M-V": 1.856, "Hartree–Fock": 1.937, "MP2": 1.865, "CCSD(T)": 1.872}, {"member": "Te", "r²SCAN": 1.874, "LDA": 1.839, "PBE0": 1.872, "ωB97M-V": 1.88, "Hartree–Fock": 1.944, "MP2": 1.879, "CCSD(T)": 1.889}, {"member": "I", "r²SCAN": 1.925, "LDA": 1.892, "PBE0": 1.922, "ωB97M-V": 1.929, "Hartree–Fock": 1.987, "MP2": 1.926, "CCSD(T)": 1.938}, {"member": "Xe", "r²SCAN": 2.066, "LDA": 2.028, "PBE0": 2.061, "ωB97M-V": 2.071, "Hartree–Fock": 2.116, "MP2": 2.069, "CCSD(T)": 2.077}, {"member": "Cs", "r²SCAN": 2.048, "LDA": 2.005, "PBE0": 2.042, "ωB97M-V": 2.043, "Hartree–Fock": 2.119, "MP2": 2.054, "CCSD(T)": 2.059}, {"member": "Ba", "r²SCAN": 2.023, "LDA": 1.992, "PBE0": 2.028, "ωB97M-V": 2.044, "Hartree–Fock": 2.119, "MP2": 2.056, "CCSD(T)": 2.06}, {"member": "La", "r²SCAN": 1.951, "LDA": 1.906, "PBE0": 1.949, "ωB97M-V": 1.958, "Hartree–Fock": 2.051, "MP2": 1.971, "CCSD(T)": 1.983}, {"member": "Lu", "r²SCAN": 1.84, "LDA": 1.806, "PBE0": 1.85, "ωB97M-V": 1.863, "Hartree–Fock": 1.934, "MP2": 1.844, "CCSD(T)": 1.867}, {"member": "Hf", "r²SCAN": 1.802, "LDA": 1.769, "PBE0": 1.808, "ωB97M-V": 1.822, "Hartree–Fock": 1.892, "MP2": 1.808, "CCSD(T)": 1.829}, {"member": "Ta", "r²SCAN": 1.764, "LDA": 1.729, "PBE0": 1.767, "ωB97M-V": 1.782, "Hartree–Fock": 1.847, "MP2": 1.763, "CCSD(T)": 1.783}, {"member": "W", "r²SCAN": 1.771, "LDA": 1.72, "PBE0": 1.769, "ωB97M-V": 1.766, "Hartree–Fock": 1.854, "MP2": 1.757, "CCSD(T)": 1.769}, {"member": "Re", "r²SCAN": 1.738, "LDA": 1.697, "PBE0": 1.742, "ωB97M-V": 1.754, "Hartree–Fock": 1.87, "MP2": 1.739, "CCSD(T)": 1.76}, {"member": "Os", "r²SCAN": 1.681, "LDA": 1.645, "PBE0": 1.683, "ωB97M-V": 1.692, "Hartree–Fock": 1.796, "MP2": 1.674, "CCSD(T)": 1.695}, {"member": "Ir", "r²SCAN": 1.64, "LDA": 1.605, "PBE0": 1.641, "ωB97M-V": 1.647, "Hartree–Fock": 1.74, "MP2": 1.624, "CCSD(T)": 1.647}, {"member": "Pt", "r²SCAN": 1.643, "LDA": 1.62, "PBE0": 1.648, "ωB97M-V": 1.655, "Hartree–Fock": 1.708, "MP2": 1.636, "CCSD(T)": 1.651}, {"member": "Au", "r²SCAN": 1.719, "LDA": 1.693, "PBE0": 1.725, "ωB97M-V": 1.732, "Hartree–Fock": 1.79, "MP2": 1.717, "CCSD(T)": 1.73}, {"member": "Hg", "r²SCAN": 1.876, "LDA": 1.85, "PBE0": 1.883, "ωB97M-V": 1.885, "Hartree–Fock": 1.934, "MP2": 1.887, "CCSD(T)": 1.897}, {"member": "Tl", "r²SCAN": 1.888, "LDA": 1.864, "PBE0": 1.894, "ωB97M-V": 1.897, "Hartree–Fock": 1.942, "MP2": 1.898, "CCSD(T)": 1.907}, {"member": "Pb", "r²SCAN": 1.909, "LDA": 1.877, "PBE0": 1.91, "ωB97M-V": 1.91, "Hartree–Fock": 1.974, "MP2": 1.916, "CCSD(T)": 1.923}, {"member": "Bi", "r²SCAN": 1.92, "LDA": 1.879, "PBE0": 1.916, "ωB97M-V": 1.915, "Hartree–Fock": 1.998, "MP2": 1.925, "CCSD(T)": 1.932}], "agreement": {"margin": 0.005, "all methods but Hartree–Fock": {"on_each_member's_sign": {"agree": 68, "disagree": 0}, "on_each_pair's_order": {"agree": 2168, "disagree": 42, "too_close_to_tell": 68}}, "all methods": {"on_each_member's_sign": {"agree": 68, "disagree": 0}, "on_each_pair's_order": {"agree": 2083, "disagree": 130, "too_close_to_tell": 65}}, "LDA against r²SCAN": {"on_each_member's_sign": {"agree": 68, "disagree": 0}, "on_each_pair's_order": {"agree": 2209, "disagree": 7, "too_close_to_tell": 62}, "mean_difference": -0.0333, "mean_absolute_difference_as_percent_of_the_mean_size": 2.0, "mean_absolute_difference_in_changes_between_members_as_percent_of_their_mean_size": 5.1}, "PBE0 against r²SCAN": {"on_each_member's_sign": {"agree": 68, "disagree": 0}, "on_each_pair's_order": {"agree": 2224, "disagree": 0, "too_close_to_tell": 54}, "mean_difference": 0.002, "mean_absolute_difference_as_percent_of_the_mean_size": 0.3, "mean_absolute_difference_in_changes_between_members_as_percent_of_their_mean_size": 2.8}, "ωB97M-V against r²SCAN": {"on_each_member's_sign": {"agree": 68, "disagree": 0}, "on_each_pair's_order": {"agree": 2207, "disagree": 6, "too_close_to_tell": 65}, "mean_difference": 0.00781, "mean_absolute_difference_as_percent_of_the_mean_size": 0.6, "mean_absolute_difference_in_changes_between_members_as_percent_of_their_mean_size": 4.5}, "MP2 against r²SCAN": {"on_each_member's_sign": {"agree": 68, "disagree": 0}, "on_each_pair's_order": {"agree": 2199, "disagree": 15, "too_close_to_tell": 64}, "mean_difference": 0.00359, "mean_absolute_difference_as_percent_of_the_mean_size": 0.7, "mean_absolute_difference_in_changes_between_members_as_percent_of_their_mean_size": 6.9}, "CCSD(T) against r²SCAN": {"on_each_member's_sign": {"agree": 68, "disagree": 0}, "on_each_pair's_order": {"agree": 2203, "disagree": 9, "too_close_to_tell": 66}, "mean_difference": 0.0156, "mean_absolute_difference_as_percent_of_the_mean_size": 0.9, "mean_absolute_difference_in_changes_between_members_as_percent_of_their_mean_size": 5.1}, "Hartree–Fock against r²SCAN": {"on_each_member's_sign": {"agree": 68, "disagree": 0}, "on_each_pair's_order": {"agree": 2124, "disagree": 81, "too_close_to_tell": 73}, "mean_difference": 0.0799, "mean_absolute_difference_as_percent_of_the_mean_size": 4.7, "mean_absolute_difference_in_changes_between_members_as_percent_of_their_mean_size": 16.2}}}, {"quantity": "the closest approach at 100 eV, in Å", "methods_and_checks": [{"for": ["H", "He", "Be", "B", "C", "N", "O", "F", "Ne", "Na", "Mg", "Al", "Si", "P", "S", "Cl", "Ar", "K", "Ca", "Sc", "Ti", "V", "Cr", "Mn", "Fe", "Co", "Ni", "Cu", "Ga", "Ge", "As", "Se", "Br", "Kr", "Rb", "Sr", "Y", "Zr", "Nb", "Mo", "Ru", "Rh", "Pd", "Ag", "Cd", "In", "Sn", "Sb", "Te", "I", "Xe", "Cs", "Ba", "La", "Lu", "Hf", "Ta", "W", "Re", "Os", "Ir", "Pt", "Au", "Hg", "Tl", "Pb", "Bi"], "about": "All-electron calculations in PySCF, spin-unrestricted, with scalar relativity (spin-free X2C), Gaussian nuclei, density fitting and no spin–orbit coupling. The basis is Dyall's uncontracted all-electron triple-zeta one, to which we added even-tempered diffuse functions, and d and f functions in its gaps. It has no counterpoise correction. Of the functionals, r²SCAN is the main one, and only ωB97M-V has a term for dispersion. At each distance r²SCAN searched the spins and the numbers of filled σ, π, δ and φ orbitals, in the like double-zeta basis, with real orbitals and the symmetry C2v. It moved one electron at a time, tried the neighbouring distances' configurations and orbitals, and tried opposite spins on the two atoms. The other methods ranked up to twelve of its configurations within 2 eV of its lowest, in that basis. Its own lowest few and each of theirs were then run in the triple-zeta basis, where each method gives its lowest. They all start from r²SCAN's orbitals, so they can miss a state that it puts higher or lacks, as where Hartree–Fock would part the two spins further, or slide into another of the same symmetry. No solution's stability was tested, so one may be a saddle point, and too high. For each free atom, up to eight within 2 eV were run in every method. A d-block atom was also run from every high-spin filling of its s and d orbitals, and of their hybrids. Under about 100 eV, Hartree–Fock then made a like search of its own for the pair, and gives the lower of its two results. MP2 and CCSD(T) weren't run on that search's states. The turning point of a head-on collision with that energy in the centre-of-mass frame, by interpolating each method's energies. MP2 and CCSD(T) freeze the inner shells of heavy pairs. Hartree–Fock has no correlation, so it's also tallied apart. Pairs of noble gases missed our check against 26 curves of 14 pairs, which were fitted to the scattering of fast beams between 1954 and 1974, and mostly come from one review (Leonas, Sov. Phys. Usp. 15, 266 (1973)). At the middles of those curves, from 0.4 to 78 eV, r²SCAN's closest approach is off by a mean 5.4% (the mark was 5%, the signed mean is +3.7% and the worst 13%), CCSD(T)'s by 5.4% and the ZBL formula's by 9.7%. In its changes between pairs, of a mean 0.61 Å, r²SCAN is off by 21% (the mark was a third), with the right sign in 219 of the 222 over 0.1 Å. Other pairs are unchecked."}, {"for": ["Tc"], "about": "All-electron calculations in PySCF, spin-unrestricted, with scalar relativity (spin-free X2C), Gaussian nuclei, density fitting and no spin–orbit coupling. The basis is Dyall's uncontracted all-electron triple-zeta one, to which we added even-tempered diffuse functions, and d and f functions in its gaps. It has no counterpoise correction. Of the functionals, r²SCAN is the main one, and only ωB97M-V has a term for dispersion. At each distance r²SCAN searched the spins and the numbers of filled σ, π, δ and φ orbitals, in the like double-zeta basis, with real orbitals and the symmetry C2v. It moved one electron at a time, tried the neighbouring distances' configurations and orbitals, and tried opposite spins on the two atoms. The other methods ranked up to twelve of its configurations within 2 eV of its lowest, in that basis. Its own lowest few and each of theirs were then run in the triple-zeta basis, where each method gives its lowest. They all start from r²SCAN's orbitals, so they can miss a state that it puts higher or lacks, as where Hartree–Fock would part the two spins further, or slide into another of the same symmetry. No solution's stability was tested, so one may be a saddle point, and too high. For each free atom, up to eight within 2 eV were run in every method. A d-block atom was also run from every high-spin filling of its s and d orbitals, and of their hybrids. Under about 100 eV, Hartree–Fock then made a like search of its own for the pair, and gives the lower of its two results. MP2 and CCSD(T) weren't run on that search's states. Since r²SCAN doesn't keep Tc's d⁵s², every method, with MP2 and CCSD(T), was also run under about 15 eV from the free atoms' Hartree–Fock orbitals, with Tc in that state and any spins opposed, and gives its lowest result. The turning point of a head-on collision with that energy in the centre-of-mass frame, by interpolating each method's energies. MP2 and CCSD(T) freeze the inner shells of heavy pairs. Hartree–Fock has no correlation, so it's also tallied apart. Pairs of noble gases missed our check against 26 curves of 14 pairs, which were fitted to the scattering of fast beams between 1954 and 1974, and mostly come from one review (Leonas, Sov. Phys. Usp. 15, 266 (1973)). At the middles of those curves, from 0.4 to 78 eV, r²SCAN's closest approach is off by a mean 5.4% (the mark was 5%, the signed mean is +3.7% and the worst 13%), CCSD(T)'s by 5.4% and the ZBL formula's by 9.7%. In its changes between pairs, of a mean 0.61 Å, r²SCAN is off by 21% (the mark was a third), with the right sign in 219 of the 222 over 0.1 Å. Other pairs are unchecked."}], "members": [{"member": "H", "r²SCAN": 0.507, "LDA": 0.505, "PBE0": 0.507, "ωB97M-V": 0.506, "Hartree–Fock": 0.51, "MP2": 0.506, "CCSD(T)": 0.506}, {"member": "He", "r²SCAN": 0.642, "LDA": 0.639, "PBE0": 0.641, "ωB97M-V": 0.642, "Hartree–Fock": 0.644, "MP2": 0.642, "CCSD(T)": 0.642}, {"member": "Be", "r²SCAN": 0.785, "LDA": 0.781, "PBE0": 0.786, "ωB97M-V": 0.787, "Hartree–Fock": 0.792, "MP2": 0.787, "CCSD(T)": 0.787}, {"member": "B", "r²SCAN": 0.817, "LDA": 0.811, "PBE0": 0.817, "ωB97M-V": 0.818, "Hartree–Fock": 0.824, "MP2": 0.818, "CCSD(T)": 0.819}, {"member": "C", "r²SCAN": 0.832, "LDA": 0.826, "PBE0": 0.832, "ωB97M-V": 0.832, "Hartree–Fock": 0.84, "MP2": 0.833, "CCSD(T)": 0.834}, {"member": "N", "r²SCAN": 0.838, "LDA": 0.833, "PBE0": 0.838, "ωB97M-V": 0.839, "Hartree–Fock": 0.846, "MP2": 0.839, "CCSD(T)": 0.84}, {"member": "O", "r²SCAN": 0.846, "LDA": 0.841, "PBE0": 0.846, "ωB97M-V": 0.847, "Hartree–Fock": 0.852, "MP2": 0.846, "CCSD(T)": 0.847}, {"member": "F", "r²SCAN": 0.864, "LDA": 0.859, "PBE0": 0.863, "ωB97M-V": 0.864, "Hartree–Fock": 0.869, "MP2": 0.864, "CCSD(T)": 0.864}, {"member": "Ne", "r²SCAN": 0.906, "LDA": 0.901, "PBE0": 0.905, "ωB97M-V": 0.906, "Hartree–Fock": 0.908, "MP2": 0.906, "CCSD(T)": 0.906}, {"member": "Na", "r²SCAN": 0.942, "LDA": 0.937, "PBE0": 0.942, "ωB97M-V": 0.942, "Hartree–Fock": 0.947, "MP2": 0.942, "CCSD(T)": 0.942}, {"member": "Mg", "r²SCAN": 0.984, "LDA": 0.978, "PBE0": 0.984, "ωB97M-V": 0.985, "Hartree–Fock": 0.99, "MP2": 0.985, "CCSD(T)": 0.984}, {"member": "Al", "r²SCAN": 1.013, "LDA": 1.007, "PBE0": 1.013, "ωB97M-V": 1.014, "Hartree–Fock": 1.021, "MP2": 1.014, "CCSD(T)": 1.014}, {"member": "Si", "r²SCAN": 1.031, "LDA": 1.025, "PBE0": 1.031, "ωB97M-V": 1.032, "Hartree–Fock": 1.041, "MP2": 1.032, "CCSD(T)": 1.033}, {"member": "P", "r²SCAN": 1.041, "LDA": 1.034, "PBE0": 1.041, "ωB97M-V": 1.041, "Hartree–Fock": 1.053, "MP2": 1.044, "CCSD(T)": 1.045}, {"member": "S", "r²SCAN": 1.049, "LDA": 1.042, "PBE0": 1.048, "ωB97M-V": 1.05, "Hartree–Fock": 1.06, "MP2": 1.052, "CCSD(T)": 1.053}, {"member": "Cl", "r²SCAN": 1.063, "LDA": 1.056, "PBE0": 1.063, "ωB97M-V": 1.065, "Hartree–Fock": 1.074, "MP2": 1.065, "CCSD(T)": 1.066}, {"member": "Ar", "r²SCAN": 1.09, "LDA": 1.083, "PBE0": 1.09, "ωB97M-V": 1.093, "Hartree–Fock": 1.103, "MP2": 1.093, "CCSD(T)": 1.094}, {"member": "K", "r²SCAN": 1.098, "LDA": 1.089, "PBE0": 1.098, "ωB97M-V": 1.101, "Hartree–Fock": 1.114, "MP2": 1.101, "CCSD(T)": 1.103}, {"member": "Ca", "r²SCAN": 1.094, "LDA": 1.086, "PBE0": 1.096, "ωB97M-V": 1.099, "Hartree–Fock": 1.112, "MP2": 1.1, "CCSD(T)": 1.102}, {"member": "Sc", "r²SCAN": 1.08, "LDA": 1.072, "PBE0": 1.081, "ωB97M-V": 1.084, "Hartree–Fock": 1.096, "MP2": 1.083, "CCSD(T)": 1.086}, {"member": "Ti", "r²SCAN": 1.067, "LDA": 1.059, "PBE0": 1.067, "ωB97M-V": 1.07, "Hartree–Fock": 1.083, "MP2": 1.067, "CCSD(T)": 1.071}, {"member": "V", "r²SCAN": 1.057, "LDA": 1.049, "PBE0": 1.057, "ωB97M-V": 1.058, "Hartree–Fock": 1.072, "MP2": 1.054, "CCSD(T)": 1.059}, {"member": "Cr", "r²SCAN": 1.048, "LDA": 1.04, "PBE0": 1.049, "ωB97M-V": 1.05, "Hartree–Fock": 1.065, "MP2": 1.046, "CCSD(T)": 1.05}, {"member": "Mn", "r²SCAN": 1.037, "LDA": 1.029, "PBE0": 1.038, "ωB97M-V": 1.04, "Hartree–Fock": 1.058, "MP2": 1.035, "CCSD(T)": 1.041}, {"member": "Fe", "r²SCAN": 1.022, "LDA": 1.014, "PBE0": 1.023, "ωB97M-V": 1.025, "Hartree–Fock": 1.041, "MP2": 1.018, "CCSD(T)": 1.025}, {"member": "Co", "r²SCAN": 1.009, "LDA": 1.002, "PBE0": 1.01, "ωB97M-V": 1.011, "Hartree–Fock": 1.026, "MP2": 1.005, "CCSD(T)": 1.011}, {"member": "Ni", "r²SCAN": 1.01, "LDA": 1.005, "PBE0": 1.01, "ωB97M-V": 1.012, "Hartree–Fock": 1.021, "MP2": 1.007, "CCSD(T)": 1.01}, {"member": "Cu", "r²SCAN": 1.024, "LDA": 1.02, "PBE0": 1.024, "ωB97M-V": 1.025, "Hartree–Fock": 1.029, "MP2": 1.023, "CCSD(T)": 1.023}, {"member": "Ga", "r²SCAN": 1.072, "LDA": 1.068, "PBE0": 1.074, "ωB97M-V": 1.075, "Hartree–Fock": 1.081, "MP2": 1.073, "CCSD(T)": 1.075}, {"member": "Ge", "r²SCAN": 1.093, "LDA": 1.087, "PBE0": 1.094, "ωB97M-V": 1.095, "Hartree–Fock": 1.103, "MP2": 1.094, "CCSD(T)": 1.095}, {"member": "As", "r²SCAN": 1.109, "LDA": 1.103, "PBE0": 1.11, "ωB97M-V": 1.111, "Hartree–Fock": 1.121, "MP2": 1.11, "CCSD(T)": 1.112}, {"member": "Se", "r²SCAN": 1.127, "LDA": 1.119, "PBE0": 1.127, "ωB97M-V": 1.128, "Hartree–Fock": 1.137, "MP2": 1.127, "CCSD(T)": 1.129}, {"member": "Br", "r²SCAN": 1.149, "LDA": 1.142, "PBE0": 1.149, "ωB97M-V": 1.152, "Hartree–Fock": 1.161, "MP2": 1.149, "CCSD(T)": 1.152}, {"member": "Kr", "r²SCAN": 1.183, "LDA": 1.175, "PBE0": 1.183, "ωB97M-V": 1.186, "Hartree–Fock": 1.196, "MP2": 1.188, "CCSD(T)": 1.189}, {"member": "Rb", "r²SCAN": 1.196, "LDA": 1.188, "PBE0": 1.197, "ωB97M-V": 1.2, "Hartree–Fock": 1.212, "MP2": 1.202, "CCSD(T)": 1.203}, {"member": "Sr", "r²SCAN": 1.199, "LDA": 1.191, "PBE0": 1.2, "ωB97M-V": 1.204, "Hartree–Fock": 1.216, "MP2": 1.205, "CCSD(T)": 1.207}, {"member": "Y", "r²SCAN": 1.191, "LDA": 1.183, "PBE0": 1.191, "ωB97M-V": 1.194, "Hartree–Fock": 1.206, "MP2": 1.194, "CCSD(T)": 1.197}, {"member": "Zr", "r²SCAN": 1.181, "LDA": 1.172, "PBE0": 1.18, "ωB97M-V": 1.183, "Hartree–Fock": 1.196, "MP2": 1.18, "CCSD(T)": 1.184}, {"member": "Nb", "r²SCAN": 1.172, "LDA": 1.163, "PBE0": 1.171, "ωB97M-V": 1.173, "Hartree–Fock": 1.187, "MP2": 1.169, "CCSD(T)": 1.173}, {"member": "Mo", "r²SCAN": 1.164, "LDA": 1.155, "PBE0": 1.164, "ωB97M-V": 1.165, "Hartree–Fock": 1.18, "MP2": 1.162, "CCSD(T)": 1.166}, {"member": "Tc", "r²SCAN": 1.15, "LDA": 1.142, "PBE0": 1.15, "ωB97M-V": 1.151, "Hartree–Fock": 1.167, "MP2": 1.149, "CCSD(T)": 1.153}, {"member": "Ru", "r²SCAN": 1.139, "LDA": 1.132, "PBE0": 1.139, "ωB97M-V": 1.14, "Hartree–Fock": 1.153, "MP2": 1.137, "CCSD(T)": 1.141}, {"member": "Rh", "r²SCAN": 1.13, "LDA": 1.124, "PBE0": 1.13, "ωB97M-V": 1.131, "Hartree–Fock": 1.142, "MP2": 1.128, "CCSD(T)": 1.131}, {"member": "Pd", "r²SCAN": 1.136, "LDA": 1.132, "PBE0": 1.137, "ωB97M-V": 1.139, "Hartree–Fock": 1.143, "MP2": 1.137, "CCSD(T)": 1.138}, {"member": "Ag", "r²SCAN": 1.153, "LDA": 1.147, "PBE0": 1.153, "ωB97M-V": 1.153, "Hartree–Fock": 1.16, "MP2": 1.152, "CCSD(T)": 1.153}, {"member": "Cd", "r²SCAN": 1.176, "LDA": 1.17, "PBE0": 1.176, "ωB97M-V": 1.177, "Hartree–Fock": 1.183, "MP2": 1.176, "CCSD(T)": 1.177}, {"member": "In", "r²SCAN": 1.191, "LDA": 1.185, "PBE0": 1.191, "ωB97M-V": 1.192, "Hartree–Fock": 1.199, "MP2": 1.191, "CCSD(T)": 1.193}, {"member": "Sn", "r²SCAN": 1.208, "LDA": 1.201, "PBE0": 1.207, "ωB97M-V": 1.209, "Hartree–Fock": 1.218, "MP2": 1.208, "CCSD(T)": 1.21}, {"member": "Sb", "r²SCAN": 1.223, "LDA": 1.215, "PBE0": 1.222, "ωB97M-V": 1.223, "Hartree–Fock": 1.235, "MP2": 1.223, "CCSD(T)": 1.225}, {"member": "Te", "r²SCAN": 1.239, "LDA": 1.23, "PBE0": 1.238, "ωB97M-V": 1.24, "Hartree–Fock": 1.25, "MP2": 1.239, "CCSD(T)": 1.241}, {"member": "I", "r²SCAN": 1.259, "LDA": 1.251, "PBE0": 1.258, "ωB97M-V": 1.261, "Hartree–Fock": 1.271, "MP2": 1.261, "CCSD(T)": 1.263}, {"member": "Xe", "r²SCAN": 1.286, "LDA": 1.277, "PBE0": 1.286, "ωB97M-V": 1.289, "Hartree–Fock": 1.301, "MP2": 1.29, "CCSD(T)": 1.292}, {"member": "Cs", "r²SCAN": 1.292, "LDA": 1.282, "PBE0": 1.292, "ωB97M-V": 1.294, "Hartree–Fock": 1.31, "MP2": 1.299, "CCSD(T)": 1.3}, {"member": "Ba", "r²SCAN": 1.286, "LDA": 1.277, "PBE0": 1.287, "ωB97M-V": 1.29, "Hartree–Fock": 1.308, "MP2": 1.294, "CCSD(T)": 1.297}, {"member": "La", "r²SCAN": 1.267, "LDA": 1.257, "PBE0": 1.269, "ωB97M-V": 1.271, "Hartree–Fock": 1.293, "MP2": 1.275, "CCSD(T)": 1.279}, {"member": "Lu", "r²SCAN": 1.188, "LDA": 1.182, "PBE0": 1.19, "ωB97M-V": 1.193, "Hartree–Fock": 1.206, "MP2": 1.186, "CCSD(T)": 1.193}, {"member": "Hf", "r²SCAN": 1.191, "LDA": 1.183, "PBE0": 1.192, "ωB97M-V": 1.195, "Hartree–Fock": 1.208, "MP2": 1.189, "CCSD(T)": 1.195}, {"member": "Ta", "r²SCAN": 1.19, "LDA": 1.182, "PBE0": 1.191, "ωB97M-V": 1.193, "Hartree–Fock": 1.207, "MP2": 1.187, "CCSD(T)": 1.192}, {"member": "W", "r²SCAN": 1.19, "LDA": 1.182, "PBE0": 1.191, "ωB97M-V": 1.191, "Hartree–Fock": 1.207, "MP2": 1.187, "CCSD(T)": 1.191}, {"member": "Re", "r²SCAN": 1.186, "LDA": 1.178, "PBE0": 1.186, "ωB97M-V": 1.189, "Hartree–Fock": 1.203, "MP2": 1.184, "CCSD(T)": 1.189}, {"member": "Os", "r²SCAN": 1.18, "LDA": 1.173, "PBE0": 1.18, "ωB97M-V": 1.182, "Hartree–Fock": 1.194, "MP2": 1.18, "CCSD(T)": 1.183}, {"member": "Ir", "r²SCAN": 1.175, "LDA": 1.168, "PBE0": 1.175, "ωB97M-V": 1.176, "Hartree–Fock": 1.187, "MP2": 1.173, "CCSD(T)": 1.177}, {"member": "Pt", "r²SCAN": 1.182, "LDA": 1.176, "PBE0": 1.182, "ωB97M-V": 1.183, "Hartree–Fock": 1.19, "MP2": 1.181, "CCSD(T)": 1.183}, {"member": "Au", "r²SCAN": 1.199, "LDA": 1.194, "PBE0": 1.199, "ωB97M-V": 1.2, "Hartree–Fock": 1.207, "MP2": 1.199, "CCSD(T)": 1.201}, {"member": "Hg", "r²SCAN": 1.225, "LDA": 1.219, "PBE0": 1.225, "ωB97M-V": 1.226, "Hartree–Fock": 1.231, "MP2": 1.225, "CCSD(T)": 1.227}, {"member": "Tl", "r²SCAN": 1.239, "LDA": 1.233, "PBE0": 1.239, "ωB97M-V": 1.24, "Hartree–Fock": 1.247, "MP2": 1.24, "CCSD(T)": 1.242}, {"member": "Pb", "r²SCAN": 1.256, "LDA": 1.249, "PBE0": 1.255, "ωB97M-V": 1.256, "Hartree–Fock": 1.266, "MP2": 1.256, "CCSD(T)": 1.258}, {"member": "Bi", "r²SCAN": 1.271, "LDA": 1.263, "PBE0": 1.27, "ωB97M-V": 1.271, "Hartree–Fock": 1.282, "MP2": 1.272, "CCSD(T)": 1.273}], "agreement": {"margin": 0.005, "all methods but Hartree–Fock": {"on_each_member's_sign": {"agree": 68, "disagree": 0}, "on_each_pair's_order": {"agree": 2192, "disagree": 1, "too_close_to_tell": 85}}, "all methods": {"on_each_member's_sign": {"agree": 68, "disagree": 0}, "on_each_pair's_order": {"agree": 2176, "disagree": 2, "too_close_to_tell": 100}}, "LDA against r²SCAN": {"on_each_member's_sign": {"agree": 68, "disagree": 0}, "on_each_pair's_order": {"agree": 2204, "disagree": 0, "too_close_to_tell": 74}, "mean_difference": -0.00685, "mean_absolute_difference_as_percent_of_the_mean_size": 0.6, "mean_absolute_difference_in_changes_between_members_as_percent_of_their_mean_size": 1.2}, "PBE0 against r²SCAN": {"on_each_member's_sign": {"agree": 68, "disagree": 0}, "on_each_pair's_order": {"agree": 2210, "disagree": 0, "too_close_to_tell": 68}, "mean_difference": 0.000162, "mean_absolute_difference_as_percent_of_the_mean_size": 0.0, "mean_absolute_difference_in_changes_between_members_as_percent_of_their_mean_size": 0.5}, "ωB97M-V against r²SCAN": {"on_each_member's_sign": {"agree": 68, "disagree": 0}, "on_each_pair's_order": {"agree": 2207, "disagree": 0, "too_close_to_tell": 71}, "mean_difference": 0.00176, "mean_absolute_difference_as_percent_of_the_mean_size": 0.2, "mean_absolute_difference_in_changes_between_members_as_percent_of_their_mean_size": 1.0}, "MP2 against r²SCAN": {"on_each_member's_sign": {"agree": 68, "disagree": 0}, "on_each_pair's_order": {"agree": 2198, "disagree": 0, "too_close_to_tell": 80}, "mean_difference": 0.000574, "mean_absolute_difference_as_percent_of_the_mean_size": 0.2, "mean_absolute_difference_in_changes_between_members_as_percent_of_their_mean_size": 1.9}, "CCSD(T) against r²SCAN": {"on_each_member's_sign": {"agree": 68, "disagree": 0}, "on_each_pair's_order": {"agree": 2205, "disagree": 0, "too_close_to_tell": 73}, "mean_difference": 0.0029, "mean_absolute_difference_as_percent_of_the_mean_size": 0.3, "mean_absolute_difference_in_changes_between_members_as_percent_of_their_mean_size": 1.6}, "Hartree–Fock against r²SCAN": {"on_each_member's_sign": {"agree": 68, "disagree": 0}, "on_each_pair's_order": {"agree": 2191, "disagree": 0, "too_close_to_tell": 87}, "mean_difference": 0.012, "mean_absolute_difference_as_percent_of_the_mean_size": 1.1, "mean_absolute_difference_in_changes_between_members_as_percent_of_their_mean_size": 3.6}}}, {"quantity": "the closest approach at 100 eV less the ZBL formula's, in % of that", "methods_and_checks": [{"for": ["H", "He", "Be", "B", "C", "N", "O", "F", "Ne", "Na", "Mg", "Al", "Si", "P", "S", "Cl", "Ar", "K", "Ca", "Sc", "Ti", "V", "Cr", "Mn", "Fe", "Co", "Ni", "Cu", "Ga", "Ge", "As", "Se", "Br", "Kr", "Rb", "Sr", "Y", "Zr", "Nb", "Mo", "Ru", "Rh", "Pd", "Ag", "Cd", "In", "Sn", "Sb", "Te", "I", "Xe", "Cs", "Ba", "La", "Lu", "Hf", "Ta", "W", "Re", "Os", "Ir", "Pt", "Au", "Hg", "Tl", "Pb", "Bi"], "about": "All-electron calculations in PySCF, spin-unrestricted, with scalar relativity (spin-free X2C), Gaussian nuclei, density fitting and no spin–orbit coupling. The basis is Dyall's uncontracted all-electron triple-zeta one, to which we added even-tempered diffuse functions, and d and f functions in its gaps. It has no counterpoise correction. Of the functionals, r²SCAN is the main one, and only ωB97M-V has a term for dispersion. At each distance r²SCAN searched the spins and the numbers of filled σ, π, δ and φ orbitals, in the like double-zeta basis, with real orbitals and the symmetry C2v. It moved one electron at a time, tried the neighbouring distances' configurations and orbitals, and tried opposite spins on the two atoms. The other methods ranked up to twelve of its configurations within 2 eV of its lowest, in that basis. Its own lowest few and each of theirs were then run in the triple-zeta basis, where each method gives its lowest. They all start from r²SCAN's orbitals, so they can miss a state that it puts higher or lacks, as where Hartree–Fock would part the two spins further, or slide into another of the same symmetry. No solution's stability was tested, so one may be a saddle point, and too high. For each free atom, up to eight within 2 eV were run in every method. A d-block atom was also run from every high-spin filling of its s and d orbitals, and of their hybrids. Under about 100 eV, Hartree–Fock then made a like search of its own for the pair, and gives the lower of its two results. MP2 and CCSD(T) weren't run on that search's states. The turning point of a head-on collision with that energy in the centre-of-mass frame, by interpolating each method's energies. MP2 and CCSD(T) freeze the inner shells of heavy pairs. Hartree–Fock has no correlation, so it's also tallied apart. Pairs of noble gases missed our check against 26 curves of 14 pairs, which were fitted to the scattering of fast beams between 1954 and 1974, and mostly come from one review (Leonas, Sov. Phys. Usp. 15, 266 (1973)). At the middles of those curves, from 0.4 to 78 eV, r²SCAN's closest approach is off by a mean 5.4% (the mark was 5%, the signed mean is +3.7% and the worst 13%), CCSD(T)'s by 5.4% and the ZBL formula's by 9.7%. In its changes between pairs, of a mean 0.61 Å, r²SCAN is off by 21% (the mark was a third), with the right sign in 219 of the 222 over 0.1 Å. Other pairs are unchecked."}, {"for": ["Tc"], "about": "All-electron calculations in PySCF, spin-unrestricted, with scalar relativity (spin-free X2C), Gaussian nuclei, density fitting and no spin–orbit coupling. The basis is Dyall's uncontracted all-electron triple-zeta one, to which we added even-tempered diffuse functions, and d and f functions in its gaps. It has no counterpoise correction. Of the functionals, r²SCAN is the main one, and only ωB97M-V has a term for dispersion. At each distance r²SCAN searched the spins and the numbers of filled σ, π, δ and φ orbitals, in the like double-zeta basis, with real orbitals and the symmetry C2v. It moved one electron at a time, tried the neighbouring distances' configurations and orbitals, and tried opposite spins on the two atoms. The other methods ranked up to twelve of its configurations within 2 eV of its lowest, in that basis. Its own lowest few and each of theirs were then run in the triple-zeta basis, where each method gives its lowest. They all start from r²SCAN's orbitals, so they can miss a state that it puts higher or lacks, as where Hartree–Fock would part the two spins further, or slide into another of the same symmetry. No solution's stability was tested, so one may be a saddle point, and too high. For each free atom, up to eight within 2 eV were run in every method. A d-block atom was also run from every high-spin filling of its s and d orbitals, and of their hybrids. Under about 100 eV, Hartree–Fock then made a like search of its own for the pair, and gives the lower of its two results. MP2 and CCSD(T) weren't run on that search's states. Since r²SCAN doesn't keep Tc's d⁵s², every method, with MP2 and CCSD(T), was also run under about 15 eV from the free atoms' Hartree–Fock orbitals, with Tc in that state and any spins opposed, and gives its lowest result. The turning point of a head-on collision with that energy in the centre-of-mass frame, by interpolating each method's energies. MP2 and CCSD(T) freeze the inner shells of heavy pairs. Hartree–Fock has no correlation, so it's also tallied apart. Pairs of noble gases missed our check against 26 curves of 14 pairs, which were fitted to the scattering of fast beams between 1954 and 1974, and mostly come from one review (Leonas, Sov. Phys. Usp. 15, 266 (1973)). At the middles of those curves, from 0.4 to 78 eV, r²SCAN's closest approach is off by a mean 5.4% (the mark was 5%, the signed mean is +3.7% and the worst 13%), CCSD(T)'s by 5.4% and the ZBL formula's by 9.7%. In its changes between pairs, of a mean 0.61 Å, r²SCAN is off by 21% (the mark was a third), with the right sign in 219 of the 222 over 0.1 Å. Other pairs are unchecked."}], "members": [{"member": "H", "r²SCAN": -1.1, "LDA": -1.5, "PBE0": -1.2, "ωB97M-V": -1.3, "Hartree–Fock": -0.6, "MP2": -1.3, "CCSD(T)": -1.3}, {"member": "He", "r²SCAN": 1.3, "LDA": 0.9, "PBE0": 1.2, "ωB97M-V": 1.3, "Hartree–Fock": 1.7, "MP2": 1.3, "CCSD(T)": 1.3}, {"member": "Be", "r²SCAN": 3.2, "LDA": 2.6, "PBE0": 3.2, "ωB97M-V": 3.4, "Hartree–Fock": 4.1, "MP2": 3.4, "CCSD(T)": 3.5}, {"member": "B", "r²SCAN": 1.7, "LDA": 1.1, "PBE0": 1.8, "ωB97M-V": 1.9, "Hartree–Fock": 2.7, "MP2": 1.9, "CCSD(T)": 2.0}, {"member": "C", "r²SCAN": -0.5, "LDA": -1.2, "PBE0": -0.6, "ωB97M-V": -0.5, "Hartree–Fock": 0.4, "MP2": -0.5, "CCSD(T)": -0.3}, {"member": "N", "r²SCAN": -3.1, "LDA": -3.7, "PBE0": -3.2, "ωB97M-V": -3.1, "Hartree–Fock": -2.2, "MP2": -3.0, "CCSD(T)": -2.9}, {"member": "O", "r²SCAN": -4.9, "LDA": -5.4, "PBE0": -4.9, "ωB97M-V": -4.8, "Hartree–Fock": -4.2, "MP2": -4.9, "CCSD(T)": -4.8}, {"member": "F", "r²SCAN": -5.2, "LDA": -5.7, "PBE0": -5.3, "ωB97M-V": -5.2, "Hartree–Fock": -4.7, "MP2": -5.2, "CCSD(T)": -5.2}, {"member": "Ne", "r²SCAN": -2.7, "LDA": -3.1, "PBE0": -2.7, "ωB97M-V": -2.6, "Hartree–Fock": -2.4, "MP2": -2.6, "CCSD(T)": -2.6}, {"member": "Na", "r²SCAN": -0.6, "LDA": -1.2, "PBE0": -0.6, "ωB97M-V": -0.6, "Hartree–Fock": 0.0, "MP2": -0.6, "CCSD(T)": -0.6}, {"member": "Mg", "r²SCAN": 2.1, "LDA": 1.5, "PBE0": 2.1, "ωB97M-V": 2.3, "Hartree–Fock": 2.8, "MP2": 2.2, "CCSD(T)": 2.2}, {"member": "Al", "r²SCAN": 3.6, "LDA": 3.0, "PBE0": 3.6, "ωB97M-V": 3.7, "Hartree–Fock": 4.5, "MP2": 3.7, "CCSD(T)": 3.7}, {"member": "Si", "r²SCAN": 4.1, "LDA": 3.4, "PBE0": 4.1, "ωB97M-V": 4.2, "Hartree–Fock": 5.1, "MP2": 4.2, "CCSD(T)": 4.3}, {"member": "P", "r²SCAN": 3.8, "LDA": 3.1, "PBE0": 3.7, "ωB97M-V": 3.8, "Hartree–Fock": 5.0, "MP2": 4.1, "CCSD(T)": 4.2}, {"member": "S", "r²SCAN": 3.4, "LDA": 2.7, "PBE0": 3.4, "ωB97M-V": 3.5, "Hartree–Fock": 4.5, "MP2": 3.7, "CCSD(T)": 3.8}, {"member": "Cl", "r²SCAN": 3.7, "LDA": 3.1, "PBE0": 3.7, "ωB97M-V": 3.9, "Hartree–Fock": 4.8, "MP2": 3.9, "CCSD(T)": 4.0}, {"member": "Ar", "r²SCAN": 5.3, "LDA": 4.6, "PBE0": 5.3, "ωB97M-V": 5.7, "Hartree–Fock": 6.6, "MP2": 5.6, "CCSD(T)": 5.7}, {"member": "K", "r²SCAN": 5.1, "LDA": 4.3, "PBE0": 5.2, "ωB97M-V": 5.4, "Hartree–Fock": 6.7, "MP2": 5.5, "CCSD(T)": 5.6}, {"member": "Ca", "r²SCAN": 3.9, "LDA": 3.2, "PBE0": 4.1, "ωB97M-V": 4.4, "Hartree–Fock": 5.6, "MP2": 4.5, "CCSD(T)": 4.6}, {"member": "Sc", "r²SCAN": 1.8, "LDA": 1.1, "PBE0": 1.9, "ωB97M-V": 2.2, "Hartree–Fock": 3.3, "MP2": 2.1, "CCSD(T)": 2.3}, {"member": "Ti", "r²SCAN": -0.1, "LDA": -0.9, "PBE0": -0.1, "ωB97M-V": 0.1, "Hartree–Fock": 1.3, "MP2": -0.1, "CCSD(T)": 0.2}, {"member": "V", "r²SCAN": -1.9, "LDA": -2.6, "PBE0": -1.8, "ωB97M-V": -1.7, "Hartree–Fock": -0.4, "MP2": -2.1, "CCSD(T)": -1.7}, {"member": "Cr", "r²SCAN": -3.3, "LDA": -4.0, "PBE0": -3.2, "ωB97M-V": -3.1, "Hartree–Fock": -1.7, "MP2": -3.5, "CCSD(T)": -3.1}, {"member": "Mn", "r²SCAN": -4.9, "LDA": -5.6, "PBE0": -4.8, "ωB97M-V": -4.6, "Hartree–Fock": -3.0, "MP2": -5.1, "CCSD(T)": -4.5}, {"member": "Fe", "r²SCAN": -6.8, "LDA": -7.5, "PBE0": -6.7, "ωB97M-V": -6.6, "Hartree–Fock": -5.1, "MP2": -7.2, "CCSD(T)": -6.6}, {"member": "Co", "r²SCAN": -8.5, "LDA": -9.2, "PBE0": -8.4, "ωB97M-V": -8.3, "Hartree–Fock": -7.0, "MP2": -8.9, "CCSD(T)": -8.4}, {"member": "Ni", "r²SCAN": -9.0, "LDA": -9.4, "PBE0": -8.9, "ωB97M-V": -8.8, "Hartree–Fock": -8.0, "MP2": -9.2, "CCSD(T)": -8.9}, {"member": "Cu", "r²SCAN": -8.2, "LDA": -8.5, "PBE0": -8.1, "ωB97M-V": -8.1, "Hartree–Fock": -7.7, "MP2": -8.2, "CCSD(T)": -8.2}, {"member": "Ga", "r²SCAN": -4.7, "LDA": -5.1, "PBE0": -4.6, "ωB97M-V": -4.5, "Hartree–Fock": -4.0, "MP2": -4.6, "CCSD(T)": -4.5}, {"member": "Ge", "r²SCAN": -3.4, "LDA": -3.9, "PBE0": -3.3, "ωB97M-V": -3.2, "Hartree–Fock": -2.4, "MP2": -3.2, "CCSD(T)": -3.1}, {"member": "As", "r²SCAN": -2.3, "LDA": -2.9, "PBE0": -2.3, "ωB97M-V": -2.2, "Hartree–Fock": -1.3, "MP2": -2.2, "CCSD(T)": -2.1}, {"member": "Se", "r²SCAN": -1.2, "LDA": -1.8, "PBE0": -1.2, "ωB97M-V": -1.1, "Hartree–Fock": -0.3, "MP2": -1.1, "CCSD(T)": -1.0}, {"member": "Br", "r²SCAN": 0.4, "LDA": -0.2, "PBE0": 0.4, "ωB97M-V": 0.6, "Hartree–Fock": 1.4, "MP2": 0.4, "CCSD(T)": 0.6}, {"member": "Kr", "r²SCAN": 2.9, "LDA": 2.3, "PBE0": 2.9, "ωB97M-V": 3.2, "Hartree–Fock": 4.1, "MP2": 3.4, "CCSD(T)": 3.5}, {"member": "Rb", "r²SCAN": 3.7, "LDA": 3.0, "PBE0": 3.7, "ωB97M-V": 4.0, "Hartree–Fock": 5.1, "MP2": 4.2, "CCSD(T)": 4.3}, {"member": "Sr", "r²SCAN": 3.6, "LDA": 2.9, "PBE0": 3.6, "ωB97M-V": 4.0, "Hartree–Fock": 5.0, "MP2": 4.1, "CCSD(T)": 4.2}, {"member": "Y", "r²SCAN": 2.5, "LDA": 1.8, "PBE0": 2.5, "ωB97M-V": 2.8, "Hartree–Fock": 3.8, "MP2": 2.8, "CCSD(T)": 3.0}, {"member": "Zr", "r²SCAN": 1.3, "LDA": 0.5, "PBE0": 1.2, "ωB97M-V": 1.5, "Hartree–Fock": 2.6, "MP2": 1.2, "CCSD(T)": 1.6}, {"member": "Nb", "r²SCAN": 0.2, "LDA": -0.6, "PBE0": 0.2, "ωB97M-V": 0.3, "Hartree–Fock": 1.5, "MP2": 0.0, "CCSD(T)": 0.3}, {"member": "Mo", "r²SCAN": -0.8, "LDA": -1.5, "PBE0": -0.8, "ωB97M-V": -0.7, "Hartree–Fock": 0.6, "MP2": -0.9, "CCSD(T)": -0.6}, {"member": "Tc", "r²SCAN": -2.3, "LDA": -3.0, "PBE0": -2.3, "ωB97M-V": -2.2, "Hartree–Fock": -0.9, "MP2": -2.4, "CCSD(T)": -2.0}, {"member": "Ru", "r²SCAN": -3.5, "LDA": -4.1, "PBE0": -3.5, "ωB97M-V": -3.4, "Hartree–Fock": -2.3, "MP2": -3.7, "CCSD(T)": -3.4}, {"member": "Rh", "r²SCAN": -4.5, "LDA": -5.1, "PBE0": -4.5, "ωB97M-V": -4.4, "Hartree–Fock": -3.5, "MP2": -4.8, "CCSD(T)": -4.4}, {"member": "Pd", "r²SCAN": -4.3, "LDA": -4.7, "PBE0": -4.2, "ωB97M-V": -4.1, "Hartree–Fock": -3.7, "MP2": -4.3, "CCSD(T)": -4.1}, {"member": "Ag", "r²SCAN": -3.2, "LDA": -3.6, "PBE0": -3.2, "ωB97M-V": -3.1, "Hartree–Fock": -2.6, "MP2": -3.2, "CCSD(T)": -3.1}, {"member": "Cd", "r²SCAN": -1.5, "LDA": -1.9, "PBE0": -1.5, "ωB97M-V": -1.4, "Hartree–Fock": -0.9, "MP2": -1.5, "CCSD(T)": -1.4}, {"member": "In", "r²SCAN": -0.5, "LDA": -1.0, "PBE0": -0.5, "ωB97M-V": -0.4, "Hartree–Fock": 0.2, "MP2": -0.5, "CCSD(T)": -0.3}, {"member": "Sn", "r²SCAN": 0.7, "LDA": 0.1, "PBE0": 0.6, "ωB97M-V": 0.8, "Hartree–Fock": 1.5, "MP2": 0.7, "CCSD(T)": 0.8}, {"member": "Sb", "r²SCAN": 1.7, "LDA": 1.0, "PBE0": 1.6, "ωB97M-V": 1.7, "Hartree–Fock": 2.7, "MP2": 1.7, "CCSD(T)": 1.9}, {"member": "Te", "r²SCAN": 2.8, "LDA": 2.1, "PBE0": 2.7, "ωB97M-V": 2.9, "Hartree–Fock": 3.7, "MP2": 2.8, "CCSD(T)": 3.0}, {"member": "I", "r²SCAN": 4.2, "LDA": 3.5, "PBE0": 4.1, "ωB97M-V": 4.4, "Hartree–Fock": 5.2, "MP2": 4.3, "CCSD(T)": 4.5}, {"member": "Xe", "r²SCAN": 6.2, "LDA": 5.5, "PBE0": 6.1, "ωB97M-V": 6.5, "Hartree–Fock": 7.4, "MP2": 6.5, "CCSD(T)": 6.7}, {"member": "Cs", "r²SCAN": 6.4, "LDA": 5.6, "PBE0": 6.4, "ωB97M-V": 6.6, "Hartree–Fock": 7.9, "MP2": 7.0, "CCSD(T)": 7.1}, {"member": "Ba", "r²SCAN": 5.7, "LDA": 4.9, "PBE0": 5.8, "ωB97M-V": 6.1, "Hartree–Fock": 7.5, "MP2": 6.4, "CCSD(T)": 6.6}, {"member": "La", "r²SCAN": 4.0, "LDA": 3.1, "PBE0": 4.1, "ωB97M-V": 4.2, "Hartree–Fock": 6.0, "MP2": 4.6, "CCSD(T)": 5.0}, {"member": "Lu", "r²SCAN": -5.0, "LDA": -5.5, "PBE0": -4.8, "ωB97M-V": -4.6, "Hartree–Fock": -3.6, "MP2": -5.2, "CCSD(T)": -4.6}, {"member": "Hf", "r²SCAN": -4.9, "LDA": -5.5, "PBE0": -4.8, "ωB97M-V": -4.6, "Hartree–Fock": -3.6, "MP2": -5.1, "CCSD(T)": -4.6}, {"member": "Ta", "r²SCAN": -5.1, "LDA": -5.8, "PBE0": -5.1, "ωB97M-V": -4.9, "Hartree–Fock": -3.8, "MP2": -5.4, "CCSD(T)": -4.9}, {"member": "W", "r²SCAN": -5.3, "LDA": -6.0, "PBE0": -5.2, "ωB97M-V": -5.2, "Hartree–Fock": -3.9, "MP2": -5.6, "CCSD(T)": -5.2}, {"member": "Re", "r²SCAN": -5.8, "LDA": -6.3, "PBE0": -5.7, "ωB97M-V": -5.5, "Hartree–Fock": -4.4, "MP2": -5.9, "CCSD(T)": -5.5}, {"member": "Os", "r²SCAN": -6.4, "LDA": -6.9, "PBE0": -6.4, "ωB97M-V": -6.2, "Hartree–Fock": -5.2, "MP2": -6.4, "CCSD(T)": -6.1}, {"member": "Ir", "r²SCAN": -6.9, "LDA": -7.4, "PBE0": -6.9, "ωB97M-V": -6.8, "Hartree–Fock": -5.9, "MP2": -7.0, "CCSD(T)": -6.7}, {"member": "Pt", "r²SCAN": -6.5, "LDA": -6.9, "PBE0": -6.5, "ωB97M-V": -6.4, "Hartree–Fock": -5.8, "MP2": -6.5, "CCSD(T)": -6.4}, {"member": "Au", "r²SCAN": -5.2, "LDA": -5.7, "PBE0": -5.2, "ωB97M-V": -5.2, "Hartree–Fock": -4.6, "MP2": -5.3, "CCSD(T)": -5.1}, {"member": "Hg", "r²SCAN": -3.3, "LDA": -3.8, "PBE0": -3.3, "ωB97M-V": -3.3, "Hartree–Fock": -2.8, "MP2": -3.3, "CCSD(T)": -3.2}, {"member": "Tl", "r²SCAN": -2.3, "LDA": -2.8, "PBE0": -2.3, "ωB97M-V": -2.2, "Hartree–Fock": -1.7, "MP2": -2.3, "CCSD(T)": -2.1}, {"member": "Pb", "r²SCAN": -1.1, "LDA": -1.7, "PBE0": -1.2, "ωB97M-V": -1.1, "Hartree–Fock": -0.4, "MP2": -1.1, "CCSD(T)": -1.0}, {"member": "Bi", "r²SCAN": -0.1, "LDA": -0.7, "PBE0": -0.2, "ωB97M-V": -0.1, "Hartree–Fock": 0.8, "MP2": 0.0, "CCSD(T)": 0.1}], "agreement": {"margin": 0.5, "all methods but Hartree–Fock": {"on_each_member's_sign": {"agree": 60, "disagree": 0, "too_close_to_tell": 8}, "on_each_pair's_order": {"agree": 2067, "disagree": 0, "too_close_to_tell": 211}}, "all methods": {"on_each_member's_sign": {"agree": 55, "disagree": 4, "too_close_to_tell": 9}, "on_each_pair's_order": {"agree": 2033, "disagree": 4, "too_close_to_tell": 241}}, "LDA against r²SCAN": {"on_each_member's_sign": {"agree": 60, "disagree": 0, "too_close_to_tell": 8}, "on_each_pair's_order": {"agree": 2088, "disagree": 0, "too_close_to_tell": 190}, "mean_difference": -0.609, "mean_absolute_difference_as_percent_of_the_mean_size": 17.2, "mean_absolute_difference_in_changes_between_members_as_percent_of_their_mean_size": 3.1}, "PBE0 against r²SCAN": {"on_each_member's_sign": {"agree": 62, "disagree": 0, "too_close_to_tell": 6}, "on_each_pair's_order": {"agree": 2094, "disagree": 0, "too_close_to_tell": 184}, "mean_difference": 0.0118, "mean_absolute_difference_as_percent_of_the_mean_size": 1.5, "mean_absolute_difference_in_changes_between_members_as_percent_of_their_mean_size": 1.7}, "ωB97M-V against r²SCAN": {"on_each_member's_sign": {"agree": 62, "disagree": 0, "too_close_to_tell": 6}, "on_each_pair's_order": {"agree": 2086, "disagree": 0, "too_close_to_tell": 192}, "mean_difference": 0.16, "mean_absolute_difference_as_percent_of_the_mean_size": 4.7, "mean_absolute_difference_in_changes_between_members_as_percent_of_their_mean_size": 2.9}, "MP2 against r²SCAN": {"on_each_member's_sign": {"agree": 62, "disagree": 0, "too_close_to_tell": 6}, "on_each_pair's_order": {"agree": 2087, "disagree": 0, "too_close_to_tell": 191}, "mean_difference": 0.0574, "mean_absolute_difference_as_percent_of_the_mean_size": 5.0, "mean_absolute_difference_in_changes_between_members_as_percent_of_their_mean_size": 5.8}, "CCSD(T) against r²SCAN": {"on_each_member's_sign": {"agree": 62, "disagree": 0, "too_close_to_tell": 6}, "on_each_pair's_order": {"agree": 2083, "disagree": 0, "too_close_to_tell": 195}, "mean_difference": 0.26, "mean_absolute_difference_as_percent_of_the_mean_size": 7.5, "mean_absolute_difference_in_changes_between_members_as_percent_of_their_mean_size": 4.7}, "Hartree–Fock against r²SCAN": {"on_each_member's_sign": {"agree": 57, "disagree": 1, "too_close_to_tell": 10}, "on_each_pair's_order": {"agree": 2051, "disagree": 2, "too_close_to_tell": 225}, "mean_difference": 1.07, "mean_absolute_difference_as_percent_of_the_mean_size": 30.4, "mean_absolute_difference_in_changes_between_members_as_percent_of_their_mean_size": 9.6}}}, {"quantity": "the closest approach at 1000 eV, in Å", "methods_and_checks": [{"for": ["H", "He", "Be", "B", "C", "N", "O", "F", "Ne", "Na", "Mg", "Al", "Si", "P", "S", "Cl", "Ar", "K", "Ca", "Sc", "Ti", "V", "Cr", "Mn", "Fe", "Co", "Ni", "Cu", "Ga", "Ge", "As", "Se", "Br", "Kr", "Rb", "Sr", "Y", "Zr", "Nb", "Mo", "Ru", "Rh", "Pd", "Ag", "Cd", "In", "Sn", "Sb", "Te", "I", "Xe", "Cs", "Ba", "La", "Lu", "Hf", "Ta", "W", "Re", "Os", "Ir", "Pt", "Au", "Hg", "Tl", "Pb", "Bi"], "about": "All-electron calculations in PySCF, spin-unrestricted, with scalar relativity (spin-free X2C), Gaussian nuclei, density fitting and no spin–orbit coupling. The basis is Dyall's uncontracted all-electron triple-zeta one, to which we added even-tempered diffuse functions, and d and f functions in its gaps. It has no counterpoise correction. Of the functionals, r²SCAN is the main one, and only ωB97M-V has a term for dispersion. At each distance r²SCAN searched the spins and the numbers of filled σ, π, δ and φ orbitals, in the like double-zeta basis, with real orbitals and the symmetry C2v. It moved one electron at a time, tried the neighbouring distances' configurations and orbitals, and tried opposite spins on the two atoms. The other methods ranked up to twelve of its configurations within 2 eV of its lowest, in that basis. Its own lowest few and each of theirs were then run in the triple-zeta basis, where each method gives its lowest. They all start from r²SCAN's orbitals, so they can miss a state that it puts higher or lacks, as where Hartree–Fock would part the two spins further, or slide into another of the same symmetry. No solution's stability was tested, so one may be a saddle point, and too high. For each free atom, up to eight within 2 eV were run in every method. A d-block atom was also run from every high-spin filling of its s and d orbitals, and of their hybrids. Under about 100 eV, Hartree–Fock then made a like search of its own for the pair, and gives the lower of its two results. MP2 and CCSD(T) weren't run on that search's states. The turning point of a head-on collision with that energy in the centre-of-mass frame, by interpolating each method's energies. MP2 and CCSD(T) freeze the inner shells of heavy pairs. Hartree–Fock has no correlation, so it's also tallied apart. Pairs of noble gases missed our check against 26 curves of 14 pairs, which were fitted to the scattering of fast beams between 1954 and 1974, and mostly come from one review (Leonas, Sov. Phys. Usp. 15, 266 (1973)). At the middles of those curves, from 0.4 to 78 eV, r²SCAN's closest approach is off by a mean 5.4% (the mark was 5%, the signed mean is +3.7% and the worst 13%), CCSD(T)'s by 5.4% and the ZBL formula's by 9.7%. In its changes between pairs, of a mean 0.61 Å, r²SCAN is off by 21% (the mark was a third), with the right sign in 219 of the 222 over 0.1 Å. Other pairs are unchecked."}, {"for": ["Tc"], "about": "All-electron calculations in PySCF, spin-unrestricted, with scalar relativity (spin-free X2C), Gaussian nuclei, density fitting and no spin–orbit coupling. The basis is Dyall's uncontracted all-electron triple-zeta one, to which we added even-tempered diffuse functions, and d and f functions in its gaps. It has no counterpoise correction. Of the functionals, r²SCAN is the main one, and only ωB97M-V has a term for dispersion. At each distance r²SCAN searched the spins and the numbers of filled σ, π, δ and φ orbitals, in the like double-zeta basis, with real orbitals and the symmetry C2v. It moved one electron at a time, tried the neighbouring distances' configurations and orbitals, and tried opposite spins on the two atoms. The other methods ranked up to twelve of its configurations within 2 eV of its lowest, in that basis. Its own lowest few and each of theirs were then run in the triple-zeta basis, where each method gives its lowest. They all start from r²SCAN's orbitals, so they can miss a state that it puts higher or lacks, as where Hartree–Fock would part the two spins further, or slide into another of the same symmetry. No solution's stability was tested, so one may be a saddle point, and too high. For each free atom, up to eight within 2 eV were run in every method. A d-block atom was also run from every high-spin filling of its s and d orbitals, and of their hybrids. Under about 100 eV, Hartree–Fock then made a like search of its own for the pair, and gives the lower of its two results. MP2 and CCSD(T) weren't run on that search's states. Since r²SCAN doesn't keep Tc's d⁵s², every method, with MP2 and CCSD(T), was also run under about 15 eV from the free atoms' Hartree–Fock orbitals, with Tc in that state and any spins opposed, and gives its lowest result. The turning point of a head-on collision with that energy in the centre-of-mass frame, by interpolating each method's energies. MP2 and CCSD(T) freeze the inner shells of heavy pairs. Hartree–Fock has no correlation, so it's also tallied apart. Pairs of noble gases missed our check against 26 curves of 14 pairs, which were fitted to the scattering of fast beams between 1954 and 1974, and mostly come from one review (Leonas, Sov. Phys. Usp. 15, 266 (1973)). At the middles of those curves, from 0.4 to 78 eV, r²SCAN's closest approach is off by a mean 5.4% (the mark was 5%, the signed mean is +3.7% and the worst 13%), CCSD(T)'s by 5.4% and the ZBL formula's by 9.7%. In its changes between pairs, of a mean 0.61 Å, r²SCAN is off by 21% (the mark was a third), with the right sign in 219 of the 222 over 0.1 Å. Other pairs are unchecked."}], "members": [{"member": "H", "r²SCAN": 0.175, "LDA": 0.175, "PBE0": 0.175, "ωB97M-V": 0.175, "Hartree–Fock": 0.175, "MP2": 0.175, "CCSD(T)": 0.175}, {"member": "He", "r²SCAN": 0.245, "LDA": 0.245, "PBE0": 0.245, "ωB97M-V": 0.245, "Hartree–Fock": 0.245, "MP2": 0.245, "CCSD(T)": 0.245}, {"member": "Be", "r²SCAN": 0.339, "LDA": 0.339, "PBE0": 0.339, "ωB97M-V": 0.34, "Hartree–Fock": 0.34, "MP2": 0.34, "CCSD(T)": 0.34}, {"member": "B", "r²SCAN": 0.369, "LDA": 0.368, "PBE0": 0.369, "ωB97M-V": 0.369, "Hartree–Fock": 0.37, "MP2": 0.369, "CCSD(T)": 0.369}, {"member": "C", "r²SCAN": 0.39, "LDA": 0.389, "PBE0": 0.39, "ωB97M-V": 0.39, "Hartree–Fock": 0.391, "MP2": 0.39, "CCSD(T)": 0.39}, {"member": "N", "r²SCAN": 0.408, "LDA": 0.407, "PBE0": 0.408, "ωB97M-V": 0.408, "Hartree–Fock": 0.409, "MP2": 0.408, "CCSD(T)": 0.408}, {"member": "O", "r²SCAN": 0.424, "LDA": 0.423, "PBE0": 0.424, "ωB97M-V": 0.424, "Hartree–Fock": 0.425, "MP2": 0.424, "CCSD(T)": 0.424}, {"member": "F", "r²SCAN": 0.44, "LDA": 0.439, "PBE0": 0.44, "ωB97M-V": 0.44, "Hartree–Fock": 0.44, "MP2": 0.44, "CCSD(T)": 0.44}, {"member": "Ne", "r²SCAN": 0.457, "LDA": 0.456, "PBE0": 0.457, "ωB97M-V": 0.457, "Hartree–Fock": 0.457, "MP2": 0.457, "CCSD(T)": 0.457}, {"member": "Na", "r²SCAN": 0.473, "LDA": 0.471, "PBE0": 0.472, "ωB97M-V": 0.473, "Hartree–Fock": 0.474, "MP2": 0.473, "CCSD(T)": 0.473}, {"member": "Mg", "r²SCAN": 0.488, "LDA": 0.487, "PBE0": 0.488, "ωB97M-V": 0.488, "Hartree–Fock": 0.489, "MP2": 0.488, "CCSD(T)": 0.488}, {"member": "Al", "r²SCAN": 0.501, "LDA": 0.5, "PBE0": 0.501, "ωB97M-V": 0.501, "Hartree–Fock": 0.503, "MP2": 0.501, "CCSD(T)": 0.502}, {"member": "Si", "r²SCAN": 0.512, "LDA": 0.511, "PBE0": 0.512, "ωB97M-V": 0.512, "Hartree–Fock": 0.513, "MP2": 0.512, "CCSD(T)": 0.512}, {"member": "P", "r²SCAN": 0.52, "LDA": 0.519, "PBE0": 0.52, "ωB97M-V": 0.521, "Hartree–Fock": 0.522, "MP2": 0.521, "CCSD(T)": 0.521}, {"member": "S", "r²SCAN": 0.527, "LDA": 0.526, "PBE0": 0.527, "ωB97M-V": 0.527, "Hartree–Fock": 0.528, "MP2": 0.528, "CCSD(T)": 0.528}, {"member": "Cl", "r²SCAN": 0.534, "LDA": 0.532, "PBE0": 0.533, "ωB97M-V": 0.534, "Hartree–Fock": 0.535, "MP2": 0.534, "CCSD(T)": 0.534}, {"member": "Ar", "r²SCAN": 0.54, "LDA": 0.539, "PBE0": 0.54, "ωB97M-V": 0.541, "Hartree–Fock": 0.542, "MP2": 0.541, "CCSD(T)": 0.541}, {"member": "K", "r²SCAN": 0.545, "LDA": 0.544, "PBE0": 0.545, "ωB97M-V": 0.546, "Hartree–Fock": 0.547, "MP2": 0.546, "CCSD(T)": 0.546}, {"member": "Ca", "r²SCAN": 0.55, "LDA": 0.549, "PBE0": 0.55, "ωB97M-V": 0.551, "Hartree–Fock": 0.552, "MP2": 0.551, "CCSD(T)": 0.551}, {"member": "Sc", "r²SCAN": 0.555, "LDA": 0.554, "PBE0": 0.555, "ωB97M-V": 0.555, "Hartree–Fock": 0.556, "MP2": 0.555, "CCSD(T)": 0.555}, {"member": "Ti", "r²SCAN": 0.56, "LDA": 0.559, "PBE0": 0.56, "ωB97M-V": 0.56, "Hartree–Fock": 0.561, "MP2": 0.56, "CCSD(T)": 0.56}, {"member": "V", "r²SCAN": 0.565, "LDA": 0.564, "PBE0": 0.565, "ωB97M-V": 0.565, "Hartree–Fock": 0.566, "MP2": 0.565, "CCSD(T)": 0.565}, {"member": "Cr", "r²SCAN": 0.57, "LDA": 0.569, "PBE0": 0.57, "ωB97M-V": 0.57, "Hartree–Fock": 0.572, "MP2": 0.57, "CCSD(T)": 0.57}, {"member": "Mn", "r²SCAN": 0.574, "LDA": 0.573, "PBE0": 0.574, "ωB97M-V": 0.574, "Hartree–Fock": 0.576, "MP2": 0.574, "CCSD(T)": 0.574}, {"member": "Fe", "r²SCAN": 0.578, "LDA": 0.576, "PBE0": 0.578, "ωB97M-V": 0.578, "Hartree–Fock": 0.579, "MP2": 0.578, "CCSD(T)": 0.578}, {"member": "Co", "r²SCAN": 0.582, "LDA": 0.581, "PBE0": 0.582, "ωB97M-V": 0.582, "Hartree–Fock": 0.583, "MP2": 0.582, "CCSD(T)": 0.582}, {"member": "Ni", "r²SCAN": 0.588, "LDA": 0.586, "PBE0": 0.587, "ωB97M-V": 0.588, "Hartree–Fock": 0.588, "MP2": 0.588, "CCSD(T)": 0.588}, {"member": "Cu", "r²SCAN": 0.594, "LDA": 0.593, "PBE0": 0.594, "ωB97M-V": 0.594, "Hartree–Fock": 0.594, "MP2": 0.595, "CCSD(T)": 0.595}, {"member": "Ga", "r²SCAN": 0.607, "LDA": 0.606, "PBE0": 0.607, "ωB97M-V": 0.608, "Hartree–Fock": 0.608, "MP2": 0.608, "CCSD(T)": 0.608}, {"member": "Ge", "r²SCAN": 0.612, "LDA": 0.611, "PBE0": 0.612, "ωB97M-V": 0.612, "Hartree–Fock": 0.613, "MP2": 0.612, "CCSD(T)": 0.612}, {"member": "As", "r²SCAN": 0.615, "LDA": 0.614, "PBE0": 0.615, "ωB97M-V": 0.616, "Hartree–Fock": 0.616, "MP2": 0.616, "CCSD(T)": 0.616}, {"member": "Se", "r²SCAN": 0.619, "LDA": 0.618, "PBE0": 0.619, "ωB97M-V": 0.619, "Hartree–Fock": 0.62, "MP2": 0.619, "CCSD(T)": 0.619}, {"member": "Br", "r²SCAN": 0.622, "LDA": 0.621, "PBE0": 0.622, "ωB97M-V": 0.623, "Hartree–Fock": 0.623, "MP2": 0.622, "CCSD(T)": 0.622}, {"member": "Kr", "r²SCAN": 0.627, "LDA": 0.626, "PBE0": 0.627, "ωB97M-V": 0.627, "Hartree–Fock": 0.628, "MP2": 0.627, "CCSD(T)": 0.627}, {"member": "Rb", "r²SCAN": 0.63, "LDA": 0.629, "PBE0": 0.63, "ωB97M-V": 0.63, "Hartree–Fock": 0.631, "MP2": 0.63, "CCSD(T)": 0.63}, {"member": "Sr", "r²SCAN": 0.633, "LDA": 0.632, "PBE0": 0.633, "ωB97M-V": 0.633, "Hartree–Fock": 0.634, "MP2": 0.633, "CCSD(T)": 0.633}, {"member": "Y", "r²SCAN": 0.636, "LDA": 0.634, "PBE0": 0.635, "ωB97M-V": 0.636, "Hartree–Fock": 0.637, "MP2": 0.636, "CCSD(T)": 0.636}, {"member": "Zr", "r²SCAN": 0.639, "LDA": 0.637, "PBE0": 0.639, "ωB97M-V": 0.639, "Hartree–Fock": 0.64, "MP2": 0.639, "CCSD(T)": 0.639}, {"member": "Nb", "r²SCAN": 0.642, "LDA": 0.641, "PBE0": 0.642, "ωB97M-V": 0.642, "Hartree–Fock": 0.643, "MP2": 0.642, "CCSD(T)": 0.642}, {"member": "Mo", "r²SCAN": 0.646, "LDA": 0.645, "PBE0": 0.646, "ωB97M-V": 0.646, "Hartree–Fock": 0.647, "MP2": 0.646, "CCSD(T)": 0.646}, {"member": "Tc", "r²SCAN": 0.65, "LDA": 0.648, "PBE0": 0.649, "ωB97M-V": 0.65, "Hartree–Fock": 0.651, "MP2": 0.65, "CCSD(T)": 0.65}, {"member": "Ru", "r²SCAN": 0.654, "LDA": 0.653, "PBE0": 0.654, "ωB97M-V": 0.654, "Hartree–Fock": 0.655, "MP2": 0.654, "CCSD(T)": 0.654}, {"member": "Rh", "r²SCAN": 0.659, "LDA": 0.658, "PBE0": 0.659, "ωB97M-V": 0.659, "Hartree–Fock": 0.661, "MP2": 0.659, "CCSD(T)": 0.659}, {"member": "Pd", "r²SCAN": 0.665, "LDA": 0.664, "PBE0": 0.665, "ωB97M-V": 0.665, "Hartree–Fock": 0.666, "MP2": 0.665, "CCSD(T)": 0.665}, {"member": "Ag", "r²SCAN": 0.671, "LDA": 0.67, "PBE0": 0.671, "ωB97M-V": 0.671, "Hartree–Fock": 0.672, "MP2": 0.672, "CCSD(T)": 0.672}, {"member": "Cd", "r²SCAN": 0.677, "LDA": 0.676, "PBE0": 0.677, "ωB97M-V": 0.678, "Hartree–Fock": 0.679, "MP2": 0.678, "CCSD(T)": 0.678}, {"member": "In", "r²SCAN": 0.682, "LDA": 0.681, "PBE0": 0.682, "ωB97M-V": 0.683, "Hartree–Fock": 0.684, "MP2": 0.683, "CCSD(T)": 0.683}, {"member": "Sn", "r²SCAN": 0.687, "LDA": 0.686, "PBE0": 0.687, "ωB97M-V": 0.687, "Hartree–Fock": 0.689, "MP2": 0.688, "CCSD(T)": 0.688}, {"member": "Sb", "r²SCAN": 0.691, "LDA": 0.69, "PBE0": 0.691, "ωB97M-V": 0.692, "Hartree–Fock": 0.693, "MP2": 0.692, "CCSD(T)": 0.692}, {"member": "Te", "r²SCAN": 0.695, "LDA": 0.693, "PBE0": 0.695, "ωB97M-V": 0.695, "Hartree–Fock": 0.697, "MP2": 0.696, "CCSD(T)": 0.696}, {"member": "I", "r²SCAN": 0.698, "LDA": 0.697, "PBE0": 0.698, "ωB97M-V": 0.699, "Hartree–Fock": 0.7, "MP2": 0.699, "CCSD(T)": 0.699}, {"member": "Xe", "r²SCAN": 0.701, "LDA": 0.7, "PBE0": 0.701, "ωB97M-V": 0.702, "Hartree–Fock": 0.704, "MP2": 0.702, "CCSD(T)": 0.703}, {"member": "Cs", "r²SCAN": 0.702, "LDA": 0.7, "PBE0": 0.702, "ωB97M-V": 0.702, "Hartree–Fock": 0.705, "MP2": 0.703, "CCSD(T)": 0.704}, {"member": "Ba", "r²SCAN": 0.701, "LDA": 0.699, "PBE0": 0.701, "ωB97M-V": 0.702, "Hartree–Fock": 0.704, "MP2": 0.703, "CCSD(T)": 0.703}, {"member": "La", "r²SCAN": 0.699, "LDA": 0.697, "PBE0": 0.699, "ωB97M-V": 0.699, "Hartree–Fock": 0.702, "MP2": 0.701, "CCSD(T)": 0.701}, {"member": "Lu", "r²SCAN": 0.683, "LDA": 0.682, "PBE0": 0.683, "ωB97M-V": 0.683, "Hartree–Fock": 0.683, "MP2": 0.683, "CCSD(T)": 0.683}, {"member": "Hf", "r²SCAN": 0.685, "LDA": 0.684, "PBE0": 0.685, "ωB97M-V": 0.685, "Hartree–Fock": 0.686, "MP2": 0.685, "CCSD(T)": 0.685}, {"member": "Ta", "r²SCAN": 0.688, "LDA": 0.687, "PBE0": 0.688, "ωB97M-V": 0.688, "Hartree–Fock": 0.688, "MP2": 0.688, "CCSD(T)": 0.688}, {"member": "W", "r²SCAN": 0.691, "LDA": 0.69, "PBE0": 0.691, "ωB97M-V": 0.691, "Hartree–Fock": 0.692, "MP2": 0.691, "CCSD(T)": 0.691}, {"member": "Re", "r²SCAN": 0.694, "LDA": 0.693, "PBE0": 0.694, "ωB97M-V": 0.694, "Hartree–Fock": 0.695, "MP2": 0.694, "CCSD(T)": 0.694}, {"member": "Os", "r²SCAN": 0.698, "LDA": 0.696, "PBE0": 0.698, "ωB97M-V": 0.698, "Hartree–Fock": 0.699, "MP2": 0.698, "CCSD(T)": 0.698}, {"member": "Ir", "r²SCAN": 0.702, "LDA": 0.701, "PBE0": 0.702, "ωB97M-V": 0.702, "Hartree–Fock": 0.703, "MP2": 0.702, "CCSD(T)": 0.702}, {"member": "Pt", "r²SCAN": 0.707, "LDA": 0.706, "PBE0": 0.707, "ωB97M-V": 0.707, "Hartree–Fock": 0.708, "MP2": 0.707, "CCSD(T)": 0.707}, {"member": "Au", "r²SCAN": 0.713, "LDA": 0.712, "PBE0": 0.713, "ωB97M-V": 0.713, "Hartree–Fock": 0.714, "MP2": 0.713, "CCSD(T)": 0.713}, {"member": "Hg", "r²SCAN": 0.719, "LDA": 0.718, "PBE0": 0.719, "ωB97M-V": 0.719, "Hartree–Fock": 0.72, "MP2": 0.719, "CCSD(T)": 0.719}, {"member": "Tl", "r²SCAN": 0.724, "LDA": 0.722, "PBE0": 0.724, "ωB97M-V": 0.724, "Hartree–Fock": 0.725, "MP2": 0.724, "CCSD(T)": 0.724}, {"member": "Pb", "r²SCAN": 0.729, "LDA": 0.727, "PBE0": 0.729, "ωB97M-V": 0.729, "Hartree–Fock": 0.73, "MP2": 0.729, "CCSD(T)": 0.729}, {"member": "Bi", "r²SCAN": 0.733, "LDA": 0.732, "PBE0": 0.733, "ωB97M-V": 0.733, "Hartree–Fock": 0.735, "MP2": 0.734, "CCSD(T)": 0.734}], "agreement": {"margin": 0.005, "all methods but Hartree–Fock": {"on_each_member's_sign": {"agree": 68, "disagree": 0}, "on_each_pair's_order": {"agree": 2196, "disagree": 0, "too_close_to_tell": 82}}, "all methods": {"on_each_member's_sign": {"agree": 68, "disagree": 0}, "on_each_pair's_order": {"agree": 2195, "disagree": 0, "too_close_to_tell": 83}}, "LDA against r²SCAN": {"on_each_member's_sign": {"agree": 68, "disagree": 0}, "on_each_pair's_order": {"agree": 2200, "disagree": 0, "too_close_to_tell": 78}, "mean_difference": -0.00116, "mean_absolute_difference_as_percent_of_the_mean_size": 0.2, "mean_absolute_difference_in_changes_between_members_as_percent_of_their_mean_size": 0.3}, "PBE0 against r²SCAN": {"on_each_member's_sign": {"agree": 68, "disagree": 0}, "on_each_pair's_order": {"agree": 2201, "disagree": 0, "too_close_to_tell": 77}, "mean_difference": -7.35e-05, "mean_absolute_difference_as_percent_of_the_mean_size": 0.0, "mean_absolute_difference_in_changes_between_members_as_percent_of_their_mean_size": 0.1}, "ωB97M-V against r²SCAN": {"on_each_member's_sign": {"agree": 68, "disagree": 0}, "on_each_pair's_order": {"agree": 2199, "disagree": 0, "too_close_to_tell": 79}, "mean_difference": 0.000206, "mean_absolute_difference_as_percent_of_the_mean_size": 0.0, "mean_absolute_difference_in_changes_between_members_as_percent_of_their_mean_size": 0.3}, "MP2 against r²SCAN": {"on_each_member's_sign": {"agree": 68, "disagree": 0}, "on_each_pair's_order": {"agree": 2199, "disagree": 0, "too_close_to_tell": 79}, "mean_difference": 0.000338, "mean_absolute_difference_as_percent_of_the_mean_size": 0.1, "mean_absolute_difference_in_changes_between_members_as_percent_of_their_mean_size": 0.4}, "CCSD(T) against r²SCAN": {"on_each_member's_sign": {"agree": 68, "disagree": 0}, "on_each_pair's_order": {"agree": 2199, "disagree": 0, "too_close_to_tell": 79}, "mean_difference": 0.000382, "mean_absolute_difference_as_percent_of_the_mean_size": 0.1, "mean_absolute_difference_in_changes_between_members_as_percent_of_their_mean_size": 0.4}, "Hartree–Fock against r²SCAN": {"on_each_member's_sign": {"agree": 68, "disagree": 0}, "on_each_pair's_order": {"agree": 2197, "disagree": 0, "too_close_to_tell": 81}, "mean_difference": 0.00122, "mean_absolute_difference_as_percent_of_the_mean_size": 0.2, "mean_absolute_difference_in_changes_between_members_as_percent_of_their_mean_size": 0.6}}}]}